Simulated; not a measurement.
{"material": "SnS₂ on In₂Se₃-tet", "family": "stacked monolayers of unlike semiconductors", "design": {"first": "In2Se3-tet", "second": "SnS2"}, "what": "The band offsets of one monolayer on another. The barrier for an electron is the second sheet's conduction edge less the first's, and for a hole the first's valence edge less the second's. Where a sheet's two faces are of different elements, the one named last faces the other sheet. A polar sheet's free structure may be given either way up. No sheet's stability was tested. Structures are Cartesian, in Å.", "method": "Each free sheet is relaxed in r²SCAN+rVV10 within its structure type, after a rough relaxation in PBEsol. Its band edges against the vacuum are HSE06's, with r²SCAN's shift by spin–orbit coupling. A slightly strained common cell, relaxed in r²SCAN+rVV10, adds the dipole that joining makes. It stands for a twisted or incommensurate stack, on which the spacing and binding depend. The sheets' mixing of states and screening of each other are left out, as are excitons, and an alloy is one ordered cell. All is in VASP, without spin polarisation.", "check_against_measurements": {"summary": "No barrier for electrons was scored against a measurement in this family. Five between dichalcogenides of Mo, W or Pt were missed by 0.07 eV on average (Baranowski 2017, Li 2021, Catanzaro 2023, Zhao 2024, Zhang 2025). The one that was found for another sheet, from MoS₂ into BN, is converted from two measurements for holes that disagree (Xing 2020, Huberich 2026), and the calculation is 1.3 eV under their mean. The barrier for holes failed its check, mostly through doubtful measurements that it missed by up to 2.8 eV, as from WSe₂ into SnS₂ (Zribi 2019). It was 0.4 to 0.5 eV too small into BN from three dichalcogenides (Ulstrup 2019, Sushko 2020, Magorrian 2022), and 0.4 too large from MoSe₂ into PbI₂ (Xiao 2020). From WS₂ into GaS it is 0.97 eV, against 0.58 for stoichiometric GaS and 0.92 for a sulphur-poor film (Lu 2021). The least change below is a guess from those misses. No binding energy was checked.", "properties": {"barrier for electrons": {"bar": "unchecked", "least_change_taken_as_resolved": "0.6 eV"}}, "failed": {"barrier for holes": "an error in a change of 1.12 eV, against a bar of 0.35 and 1.07 for predicting no change, mostly through three doubtful measurements among nine"}}, "first": {"name": "In2Se3-tet", "formula": "In2Se3", "structure_type": "the polar α form, whose octahedral In is nearer the other sheet for oct, and whose tetrahedral In for tet", "edges_against_the_facing_vacuum_eV": {"r2SCAN": {"valence": -5.31, "conduction": -4.104}, "HSE06": {"valence": -5.556, "conduction": -3.999}, "HSE06_with_spin_orbit_shift": {"valence": -5.501, "conduction": -3.997}}, "edges_in_this_cell's_zone": ["Γ", "Γ"], "gap_eV": 1.504, "least_direct_gap_eV": 1.504, "vacuum_rise_from_far_to_facing_side_eV": -1.433, "before_relaxing": {"symbols": ["Se", "In", "Se", "In", "Se"], "cell": [[4.0348, 0.0, 0.0], [-2.0174, 3.494239, 0.0], [0.0, 0.0, 20.217328]], "positions": [[0.0, 0.0, 7.0], [0.0, 2.329493, 8.199109], [0.0, 2.329493, 10.819109], [2.0174, 1.164746, 12.018218], [0.0, 0.0, 13.217328]]}, "relaxed": {"symbols": ["Se", "In", "Se", "In", "Se"], "cell": [[4.032916, 0.0, 0.0], [-2.016458, 3.492607, 0.0], [0.0, 0.0, 20.744168]], "positions": [[0.0, 0.0, 7.0], [-0.0, 2.328405, 8.237844], [-0.0, 2.328405, 10.748834], [2.016458, 1.164202, 12.42927], [0.0, 0.0, 13.744168]]}}, "second": {"name": "SnS2", "formula": "SnS2", "structure_type": "octahedra, like CdI₂", "edges_against_the_facing_vacuum_eV": {"r2SCAN": {"valence": -7.094, "conduction": -5.125}, "HSE06": {"valence": -7.396, "conduction": -4.936}, "HSE06_with_spin_orbit_shift": {"valence": -7.391, "conduction": -4.934}}, "edges_in_this_cell's_zone": ["0.28 Å⁻¹ from Γ", "M"], "gap_eV": 2.457, "least_direct_gap_eV": 2.74, "vacuum_rise_from_far_to_facing_side_eV": 0.0, "before_relaxing": {"symbols": ["S", "Sn", "S"], "cell": [[3.4892, 0.0, 0.0], [-1.7446, 3.021736, 0.0], [0.0, 0.0, 16.753491]], "positions": [[-0.0, 2.014491, 7.0], [0.0, 0.0, 8.376745], [1.7446, 1.007245, 9.753491]]}, "relaxed": {"symbols": ["S", "Sn", "S"], "cell": [[3.656027, 0.0, 0.0], [-1.828014, 3.166213, 0.0], [0.0, 0.0, 16.933342]], "positions": [[-0.0, 2.110808, 7.0], [-0.0, 0.0, 8.466671], [1.828014, 1.055404, 9.933342]]}}, "alignment": "type II, with electrons in SnS₂ and holes in In₂Se₃-tet, 0.60 eV apart", "barriers_from_first_into_second_eV": {"electron": -0.906, "hole": 1.859}, "stack": {"principal_strains": [[0.0141, 0.0141], [-0.0135, -0.0135]], "spacing_A": 3.506, "rigid_binding_meV_per_A2": 11.88, "rise_of_second_sheet_by_the_dipole_eV": 0.031, "before_relaxing": {"symbols": ["Se", "In", "Se", "In", "Se", "Se", "In", "Se", "In", "Se", "Se", "In", "Se", "In", "Se", "Se", "In", "Se", "In", "Se", "Se", "In", "Se", "In", "Se", "Se", "In", "Se", "In", "Se", "Se", "In", "Se", "In", "Se", "S", "Sn", "S", "S", "Sn", "S", "S", "Sn", "S", "S", "Sn", "S", "S", "Sn", "S", "S", "Sn", "S", "S", "Sn", "S", "S", "Sn", "S", "S", "Sn", "S"], "cell": [[10.820113, 0.0, 0.0], [-5.410057, 9.370492, 0.0], [0.0, 0.0, 27.01651]], "positions": [[6.955787, 1.338642, 13.744168], [4.637191, 0.892428, 12.506324], [4.637191, 0.892428, 9.995334], [5.410057, 3.123498, 8.314898], [6.955787, 1.338642, 7.0], [6.182921, 5.354567, 13.744168], [3.864325, 4.908353, 12.506324], [3.864325, 4.908353, 9.995334], [4.637191, 7.139423, 8.314898], [6.182921, 5.354567, 7.0], [3.091461, 2.677284, 13.744168], [0.772865, 2.23107, 12.506324], [0.772865, 2.23107, 9.995334], [1.54573, 4.462139, 8.314898], [3.091461, 2.677284, 7.0], [0.0, 0.0, 13.744168], [3.09146, 8.924278, 12.506324], [3.09146, 8.924278, 9.995334], [9.274383, 1.784856, 8.314898], [0.0, 0.0, 7.0], [2.318595, 6.693209, 13.744168], [-1e-06, 6.246995, 12.506324], [-1e-06, 6.246995, 9.995334], [0.772865, 8.478065, 8.314898], [2.318595, 6.693209, 7.0], [-0.772866, 4.015925, 13.744168], [7.728652, 3.569711, 12.506324], [7.728652, 3.569711, 9.995334], [-2.318596, 5.800781, 8.314898], [-0.772866, 4.015925, 7.0], [-1.545731, 8.031851, 13.744168], [-3.864327, 7.585637, 12.506324], [-3.864327, 7.585637, 9.995334], [2.318596, 0.446214, 8.314898], [-1.545731, 8.031851, 7.0], [-1.493353, 5.375829, 20.01651], [-3.296705, 6.416995, 18.549839], [7.523408, 4.334663, 17.083168], [2.113351, 5.375829, 20.01651], [0.309999, 6.416995, 18.549839], [0.309999, 4.334663, 17.083168], [5.720055, 5.375829, 20.01651], [3.916704, 6.416995, 18.549839], [3.916703, 4.334663, 17.083168], [0.309999, 2.252332, 20.01651], [-1.493352, 3.293497, 18.549839], [9.32676, 1.211165, 17.083168], [3.916703, 2.252332, 20.01651], [2.113352, 3.293497, 18.549839], [2.113351, 1.211165, 17.083168], [7.523408, 2.252332, 20.01651], [5.720056, 3.293497, 18.549839], [5.720056, 1.211165, 17.083168], [-3.296706, 8.499327, 20.01651], [0.31, 0.17, 18.549839], [5.720055, 7.45816, 17.083168], [0.309998, 8.499327, 20.01651], [3.916704, 0.17, 18.549839], [-1.493354, 7.45816, 17.083168], [3.916703, 8.499327, 20.01651], [7.523409, 0.17, 18.549839], [2.113351, 7.45816, 17.083168]]}, "relaxed": {"symbols": ["Se", "In", "Se", "In", "Se", "Se", "In", "Se", "In", "Se", "Se", "In", "Se", "In", "Se", "Se", "In", "Se", "In", "Se", "Se", "In", "Se", "In", "Se", "Se", "In", "Se", "In", "Se", "Se", "In", "Se", "In", "Se", "S", "Sn", "S", "S", "Sn", "S", "S", "Sn", "S", "S", "Sn", "S", "S", "Sn", "S", "S", "Sn", "S", "S", "Sn", "S", "S", "Sn", "S", "S", "Sn", "S"], "cell": [[10.820113, 0.0, 0.0], [-5.410057, 9.370492, 0.0], [0.0, 0.0, 27.169983]], "positions": [[6.964147, 1.33876, 13.689549], [4.640404, 0.89955, 12.477941], [4.638552, 0.894809, 9.961537], [5.410033, 3.12367, 8.293121], [6.956272, 1.338314, 7.000743], [6.179112, 5.356128, 13.698326], [3.867843, 4.903528, 12.4769], [3.865671, 4.90672, 9.961084], [4.637735, 7.139079, 8.292189], [6.183195, 5.354746, 7.0], [3.094133, 2.679222, 13.698626], [0.773356, 2.229765, 12.484018], [0.773054, 2.230961, 9.966021], [1.546159, 4.462035, 8.292052], [3.091023, 2.676901, 7.000565], [0.002444, -0.000157, 13.702254], [3.095495, 8.924495, 12.481117], [3.092653, 8.9237, 9.964003], [9.274256, 1.784747, 8.29201], [0.000118, 0.000241, 7.001456], [2.320303, 6.683348, 13.674791], [-0.001213, 6.244183, 12.476419], [-0.000467, 6.246105, 9.961082], [0.773072, 8.478216, 8.291825], [2.318666, 6.693335, 7.001145], [-0.783711, 4.014881, 13.686939], [7.725408, 3.571709, 12.478169], [7.727187, 3.570179, 9.962133], [-2.318833, 5.800298, 8.292063], [-0.772532, 4.015543, 7.001254], [-1.544854, 8.039713, 13.669881], [-3.86981, 7.585808, 12.47987], [-3.865499, 7.585434, 9.963163], [2.318655, 0.44636, 8.291955], [-1.545711, 8.031867, 7.001417], [-1.492992, 5.368919, 20.165453], [-3.29735, 6.415507, 18.680922], [7.529572, 4.328843, 17.188893], [2.117842, 5.377747, 20.165533], [0.312662, 6.417163, 18.694104], [0.32415, 4.340065, 17.198246], [5.721712, 5.375248, 20.160132], [3.917136, 6.418398, 18.676255], [3.917666, 4.340395, 17.188862], [0.307851, 2.251323, 20.157073], [-1.491891, 3.292977, 18.674806], [9.32286, 1.212341, 17.186876], [3.913094, 2.258102, 20.161881], [2.11433, 3.292561, 18.676802], [2.111714, 1.205457, 17.187897], [7.522416, 2.250456, 20.160454], [5.720419, 3.293856, 18.676624], [5.704562, 1.211009, 17.197065], [-3.301666, 8.499127, 20.161586], [0.30805, 0.169334, 18.67154], [5.721828, 7.455165, 17.186655], [0.309363, 8.504381, 20.169983], [3.914097, 0.17019, 18.686165], [-1.490634, 7.447951, 17.210392], [3.920039, 8.49775, 20.159544], [7.521845, 0.171689, 18.682233], [2.106551, 7.470636, 17.20307]]}}, "run_times": ["r²SCAN+rVV10 relaxation of a free sheet in VASP, on 8×8 k-points (5 atoms): 721 s on 16 vCPUs (AMD EPYC).", "r²SCAN and HSE06 bands of a free sheet in VASP, on 12×12 k-points (5 atoms): 525 s on 16 vCPUs (Intel Xeon).", "r²SCAN bands of a free sheet with spin–orbit coupling in VASP, on 24×24 k-points (5 atoms): 746 s on 16 vCPUs (AMD EPYC).", "r²SCAN+rVV10 relaxation of a free sheet in VASP, on 9×9 k-points (3 atoms): 256 s on 16 vCPUs (AMD EPYC).", "r²SCAN and HSE06 bands of a free sheet in VASP, on 18×18 k-points (3 atoms): 174 s on 16 vCPUs (Intel Xeon).", "r²SCAN bands of a free sheet with spin–orbit coupling in VASP, on 36×36 k-points (3 atoms): 240 s on 16 vCPUs (Intel Xeon).", "r²SCAN+rVV10 search for the stack's spacing in VASP, on 2×2 k-points (62 atoms): 1,161 s on 60 vCPUs (Intel Xeon).", "r²SCAN+rVV10 relaxation of the stack in VASP, on 2×2 k-points (62 atoms): 859 s on 60 vCPUs (Intel Xeon).", "r²SCAN+rVV10 energy and dipole of the stack in VASP, on 2×2 k-points (62 atoms): 1,039 s on 60 vCPUs (Intel Xeon).", "r²SCAN+rVV10 energy and dipole of the stack's lower sheet in VASP, on 2×2 k-points (35 atoms): 223 s on 60 vCPUs (AMD EPYC).", "r²SCAN+rVV10 energy and dipole of the stack's upper sheet in VASP, on 2×2 k-points (27 atoms): 339 s on 60 vCPUs (AMD EPYC)."]}